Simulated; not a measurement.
{"formula": "CuCdCr4Se8", "space_group": "F-43m", "property": "magnetic ground state among collinear orders", "method": {"name": "r²SCAN", "program": "dft", "known_error": "On metals of V to Ni other than oxides and halides in our tests, it told rightly whether a magnet has a net moment or is an antiferromagnet in 82 of 96, made strong magnets' net moments 14% too large on average, and gave moments to 13 of 22 that have no magnetic order. Its competing phases and elements may have used any of our builds. Put on one zero, their energies agreed within 0.13 meV per atom in nine of ten, but about one magnetic run in fifty ended in another state."}, "notes": ["The moments are spins alone, and a site's is that within a sphere whose radius is about 0.4 of its atom's shortest bond.", "A label such as Se1 counts that element's sites, in the structure's order.", "The polarisation is averaged over about 0.1 eV.", "Moments that are too large can reverse the polarisation's sign, as they do in iron.", "In our tests r²SCAN made most magnetic metals' net moments too large, a few by over half. A weak moment can be several times too large, and even a large one may not be real.", "Without a U, r²SCAN can turn an insulating sulfide or selenide with moments into a metal, as r²SCAN did GaV₄S₈ in our tests, though most such metals had no gap in HSE06 either."], "caution": "Some of these results are doubtful; see the notes after them.", "values": {"magnetic_order": "ferromagnetic", "kind_of_order_is_decided_in_this_method": true, "net_moment_μB_per_formula_unit": 11.16, "magnetisation_T": 0.44, "site_moments_μB": {"Cu": -0.17, "Cr": 2.92, "Se1": -0.14, "Se2": -0.15}, "spin_polarisation_at_fermi_level_percent": 65, "list_of_orders": [{"order": "parallel spins", "energy_meV_per_magnetic_atom": 0}, {"order": "spins opposed in half of the Cr–Cr pairs at 3.69 Å, none at 3.81 Å and half at 6.49 Å", "energy_meV_per_magnetic_atom": 22}, {"order": "spins opposed in 2/3 of the Cr–Cr pairs at 3.69 Å, none at 3.81 Å and 2/3 at 6.49 Å", "energy_meV_per_magnetic_atom": 27}, {"order": "spins opposed in none of the Cr–Cr pairs at 3.69 Å, 2/3 at 3.81 Å and 2/3 at 6.49 Å", "energy_meV_per_magnetic_atom": 37}]}, "structure": {"cell": {"a": 10.604}, "sites": [["Cu", "4a", 0, 0, 0], ["Cd", "4c", 0.25, 0.25, 0.25], ["Cr", "16e", 0.6271, 0.6271, 0.6271], ["Se", "16e", 0.3895, 0.3895, 0.3895], ["Se", "16e", 0.8673, 0.8673, 0.8673]], "relaxed_in": "r²SCAN", "starting_structure": "a calculated one, made by putting other elements into a structure from the Materials Project or the Crystallography Open Database and relaxing it with the learned potential PET-OMat"}, "ground_state": {"method": "r²SCAN", "program": "dft", "energy_above_hull_meV_per_atom": 18}, "notes_on_the_results": {"notes": ["By their coarse meshes of k-points, the list's energies can be several meV off.", "This is the lowest state found from seven collinear starts. The list's distances and energies, per Cr, are from rougher runs with fewer k-points, on the structure relaxed from parallel spins. With the two compared states relaxed and with the full k-points, the best other state lies 19.5 meV per Cr higher. The list leaves out further states, from +58 up.", "The ground state's Fermi level lies about 0.4 eV below a gap of about 0.6 eV, with 1 hole between them for every 14 atoms. It isn't a half-metal: the minority spin has a gap of 0.95 eV, but the Fermi level lies 0.14 eV below it."]}}